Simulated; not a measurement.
{"formula": "SnS0.375Se0.625", "space_group": "Pnma", "property": "random alloy", "of": {"alloy": "SnS1-xSex", "x": 0.625}, "method": {"name": "r²SCAN+rVV10 on a special quasirandom cell of 80 atoms, at 0 K and without the entropy of mixing; the gap is HSE06's without spin–orbit coupling, self-consistent on one k-point, plus what a dense mesh adds in the end members, and with degenerate band edges averaged", "program": "The DFT code, and icet 4.0 for the arrangement", "known_error": "In our tests on 150 semiconductors to which it gave 1 to 4 eV, HSE06 missed the measured gap by 0.3 eV on average, and was up to about 1 eV too narrow in ionic ones; in 15 alloys, mostly of tetrahedral semiconductors, its bowing was 0.2 eV off on average."}, "notes": ["A point with no name holds a band edge of an end member, and in the alloy may lie on a valley's slope.", "The gap with spin–orbit coupling is HSE06's, less the 0.02 eV that the coupling takes from the end members' gaps in r²SCAN+rVV10, in proportion.", "The distances are means over each shared site's 3 nearest atoms.", "The formation energy is relative to grey Sn, trigonal Se and orthorhombic S₈.", "Coordinates of k are in the reciprocal axes of the conventional cell."], "structure": {"cell": {"a": 11.418, "b": 4.06, "c": 4.536}, "sites": [["Sn", "4c", 0.1185, 0.25, 0.1204], [{"S": 0.375, "Se": 0.625}, "4c", 0.3521, 0.25, 0.0133]], "relaxed_in": "r²SCAN+rVV10", "starting_structure": "one between the relaxed SnS and SnSe, both begun in the structure of SnS, which is a measured one from the Crystallography Open Database"}, "values": {"band_gap_eV": 1.1, "band_gap_with_spin_orbit_eV": 1.08, "gap_type": "indirect", "valence_top_at": "near k = (0, 0, 0.46)", "conduction_bottom_at": "near k = (0, 0.32, 0)", "least_direct_gap_eV": 1.37, "gaps_to_the_conduction_edge_at_other_points_eV": {"Γ": 1.34, "near k = (0, 0.49, 0.12)": 1.4, "near k = (0, 0, 0.16)": 1.49}, "bowing_at_this_x_eV": -0.03, "end_members_gaps_in_this_structure_eV": {"SnS": 1.18, "SnSe": 1.04}, "mixing_energy_meV_per_atom": 3.7, "interaction_parameter_eV_per_shared_site": 0.031, "formation_energy_eV_per_atom": -0.491, "density_g_per_cm3": 5.69, "volume_Å3_per_atom": 26.29, "volume_above_vegards_law_percent": 0.4, "mean_nearest_neighbour_distances_Å": {"Sn–S": 2.65, "Sn–Se": 2.76}}, "ground_state": {"method": "r²SCAN+rVV10", "program": "dft", "energy_above_hull_meV_per_atom": 4}, "notes_on_the_results": {"notes": ["The structure is the supercell's average, in SnS's symmetry, and the atoms lie up to 0.12 Å from its sites. A learned potential took the relaxation's first steps, and DFT finished it."]}, "run_times": {"this_property": ["r²SCAN+rVV10 single point, 3 runs (8 atoms): from 5 s (32 k-points) to 8 s (80 k-points) on 4 vCPUs, summing to 19 s.", "r²SCAN+rVV10 relaxation, 2 runs (8 atoms, 9 steps): 12 s (50 k-points) and 20 s (210 k-points) on 4 vCPUs.", "r²SCAN+rVV10 single point with band energies, 4 runs (8 atoms, 50 k-points): from 5 s (bands at 25 k-points) to 9 s (bands at 91 k-points) on 4 vCPUs (AMD EPYC), summing to 25 s.", "r²SCAN+rVV10+SOC single point with band energies (8 atoms, 32 k-points, bands at 15 k-points): 31 s on 4 vCPUs (AMD EPYC 7R43).", "The learned potential PET-MAD, first guess at the structure, which DFT may not use (8 atoms): 11 s on 4 vCPUs (AMD EPYC).", "r²SCAN+rVV10 single point, 2 runs (8 atoms): 7 s (80 k-points) and 8 s (40 k-points, spin-polarised) on 4 vCPUs (AMD EPYC).", "r²SCAN+rVV10 relaxation (8 atoms, 40 k-points, 11 steps): 15 s on 4 vCPUs (AMD EPYC).", "r²SCAN+rVV10 relaxation, 2 runs: 11 s (8 atoms, 192 k-points, 9 steps) and 2.9 min (80 atoms, 2×2×2 k-mesh, 6 steps) on 16 vCPUs.", "r²SCAN+rVV10 single point with band energies, 2 runs: 6 s (8 atoms, 48 k-points, bands at 84 k-points) and 34 s (80 atoms, 1 k-point, bands at 8 k-points) on 16 vCPUs.", "r²SCAN+rVV10 single point with band energies, 5 runs (8 atoms): from 3 s (10 k-points, bands at 8 k-points) to 6 s (48 k-points, bands at 37 k-points) on 4 vCPUs (AMD EPYC), summing to 23 s.", "The learned potential PET-MAD, relaxations of the shaken end members, with the choice of their supercell (80 atoms): 36 s on 4 vCPUs (AMD EPYC).", "HSE06 single point with band energies, 4 runs (8 atoms, bands at 8 k-points): from 13 s to 21 s (both of those: 72 k-points) on 16 vCPUs, summing to 61 s.", "icet and the learned potential PET-MAD, search for a special quasirandom structure, and its relaxation to start DFT from (80 atoms): 40 s on 4 vCPUs (AMD EPYC).", "r²SCAN+rVV10+SOC single point with band energies, 2 runs (8 atoms, 10 k-points, bands at 8 k-points): 6 to 9 s each on 4 vCPUs (AMD EPYC).", "HSE06 single point with unfolded bands (80 atoms, 1 k-point, bands at 7 k-points): 55 min on 32 vCPUs (Intel Xeon).", "Together these used 31 vCPU-hours.", "Of these, the runs added for a random alloy's supercell (methods run: r²SCAN+rVV10, a learned potential, HSE06, r²SCAN+rVV10+SOC) used 31 vCPU-hours.", "A calculation may also rest on runs that weren't added for it.", "Its runs, timed or not, include those on its pure end members."]}}